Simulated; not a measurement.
{"formula": "KLiInBr3", "space_group": "P2_1/m", "property": "effective masses", "method": {"name": "r²SCAN+rVV10 without spin–orbit coupling or phonons, as the bare bands' conductivity masses, averaged over each edge's carriers at 300 K", "program": "The DFT code and BoltzTraP2 26.3.1", "known_error": "We have no test on bands as narrow as its holes', whose masses depend strongly on the functional, and whose real carriers often hop as small polarons, while in our tests the electrons' masses of 12 semiconductors were 8% off HSE06's."}, "notes": ["A carrier's mass is the harmonic mean over directions.", "The distance to the next band is the least at one k-point, among the states within 0.1 eV of the edge.", "Spin–orbit coupling on its heavy atoms can change the masses markedly.", "Coordinates of k are in the reciprocal axes of the conventional cell.", "The remaining notes are on the crystal's structure and ground state.", "The gap of a halide in r²SCAN+rVV10 is typically 25 to 35% too narrow, by our tests."], "structure": {"cell": {"a": 9.685, "b": 4.259, "c": 9.66, "beta": 91.42}, "sites": [["K", "2e", 0.1804, 0.25, 0.1349], ["Li", "2e", 0.5856, 0.25, 0.1004], ["In", "2e", 0.1964, 0.25, 0.6075], ["Br", "2e", 0.5403, 0.25, 0.8369], ["Br", "2e", 0.84, 0.25, 0.1273], ["Br", "2e", 0.8948, 0.25, 0.627]], "relaxed_in": "r²SCAN+rVV10", "starting_structure": "a calculated one from the Alexandria database"}, "values": {"electron_mass_mₑ": 1.8, "electron_masses_by_direction_mₑ": {"along b": 0.87, "along a": 3.1, "normal to the ab plane": 4.7}, "electron_density_of_states_mass_mₑ": 4.5, "effective_density_of_conduction_states_at_300_K_per_cm3": 2.4e+20, "conduction_bottom_at": "zone-boundary point k = (0.5, 0.5, 0)", "distance_to_the_next_conduction_band_eV": 0.0, "hole_mass_mₑ": 9.3, "hole_masses_by_direction_mₑ": {"along b": 5.3, "at 7° from [101]": 9.1, "at 7° from [10−1]": 39}, "hole_density_of_states_mass_mₑ": 11, "effective_density_of_valence_states_at_300_K_per_cm3": 8.7e+20, "valence_top_at": "near k = (0, 0.14, 0)", "distance_to_the_next_valence_band_eV": 0.33}, "ground_state": {"method": "r²SCAN+rVV10", "program": "dft", "energy_above_hull_meV_per_atom": 47, "magnetic_order": "none"}, "notes_on_the_results": {"notes": ["Two bands meet at the conduction bottom, to within 5 meV."]}, "run_times": {"this_property": ["r²SCAN+rVV10 single point with band energies, 6 runs (12 atoms, 24 k-points): from 10 s (bands at 40 k-points) to 29 s (bands at 320 k-points) on 16 vCPUs (Intel Xeon), summing to 95 s.", "r²SCAN+rVV10 single point with band energies (12 atoms, 24 k-points, bands at 2 k-points): 11 s on 4 vCPUs (Intel Xeon).", "BoltzTraP2, band interpolation and Boltzmann transport (12 atoms, 4 bands, 785 irreducible k-points): 22 s on 4 vCPUs (AMD EPYC).", "Together these used 28 vCPU-minutes."]}}